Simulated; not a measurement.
{"formula": "BaSn2Te3", "space_group": "P-3m1", "property": "infrared spectrum", "method": {"name": "r²SCAN+rVV10, from the harmonic vibrations at Γ and the Born charges, with the response to a field in r²SCAN", "program": "dft", "known_error": "In our tests of r²SCAN on 200 measured infrared and Raman lines of 41 crystals, half of the frequencies were within 1.6% and nine in ten within 7%, soft ones worst, but no intensity was compared with a measurement."}, "notes": ["By symmetry, the optical modes are 2A1g + 2Eg, seen in Raman spectra alone; and 3A2u + 3Eu, seen in infrared spectra alone.", "Only a few kinds of bond are examined in naming a mode's motion, so it may also stretch others.", "The lines are at their harmonic, transverse frequencies. Stability away from Γ wasn't calculated. Intensities are areas, averaged over directions and for a mole of the formula as it's written. A relative one has the largest as 100, and is null where symmetry forbids the line. Brackets give the direction of the field that is absorbed. Only the main shares of the kinetic energy are given.", "The values leave out spin–orbit coupling.", "The remaining notes are on the crystal's structure and ground state.", "Without spin–orbit coupling, a narrow gap in r²SCAN+rVV10 of a compound of Sb, Te, Hg or Tl can be too wide as well as too narrow.", "With spin–orbit coupling a gap in r²SCAN+rVV10 is usually too narrow, so it needn't be nearer the real one than the gap without."], "values": {"infrared_active_lines": 6, "strongest_line_cm-1": 24, "its_intensity_km_per_mol": 1303, "total_intensity_km_per_mol": 2700, "highest_polar_longitudinal_frequency_cm-1": 144, "lines": [{"frequency_cm-1": 24, "symmetry": "Eu (⊥ c)", "relative_intensity": 100, "raman_active": false, "kinetic_energy": "Sn 67%, Te 17%, Ba 16%"}, {"frequency_cm-1": 53, "symmetry": "Eg", "relative_intensity": null, "raman_active": true, "kinetic_energy": "Sn 83%, Te 17%"}, {"frequency_cm-1": 78, "symmetry": "Eu (⊥ c)", "relative_intensity": 52, "raman_active": false, "kinetic_energy": "Te 60%, Ba 38%"}, {"frequency_cm-1": 84, "symmetry": "A1g", "relative_intensity": null, "raman_active": true, "kinetic_energy": "Te 57%, Sn 43%"}, {"frequency_cm-1": 85, "symmetry": "A2u (∥ c)", "relative_intensity": 0, "raman_active": false, "kinetic_energy": "Te 61%, Ba 22%, Sn 17%"}, {"frequency_cm-1": 90, "symmetry": "Eg", "relative_intensity": null, "raman_active": true, "kinetic_energy": "Te 83%, Sn 17%"}, {"frequency_cm-1": 92, "symmetry": "A2u (∥ c)", "relative_intensity": 44, "raman_active": false, "kinetic_energy": "Te 49%, Sn 28%, Ba 23%", "motion": "stretches Ba–Te"}, {"frequency_cm-1": 101, "symmetry": "Eu (⊥ c)", "relative_intensity": 9, "raman_active": false, "kinetic_energy": "Te 72%, Ba 28%", "motion": "stretches Ba–Te"}, {"frequency_cm-1": 129, "symmetry": "A2u (∥ c)", "relative_intensity": 0, "raman_active": false, "kinetic_energy": "Te 39%, Ba 36%, Sn 25%", "motion": "stretches Ba–Te"}, {"frequency_cm-1": 134, "symmetry": "A1g", "relative_intensity": null, "raman_active": true, "kinetic_energy": "Sn 57%, Te 43%"}]}, "structure": {"cell": {"a": 4.63, "c": 11.501}, "sites": [["Ba", "1a", 0, 0, 0], ["Sn", "2d", "1/3", "2/3", 0.3456], ["Te", "1b", 0, 0, 0.5], ["Te", "2d", "1/3", "2/3", 0.8107]], "relaxed_in": "r²SCAN+rVV10", "starting_structure": "a calculated one from the Open Quantum Materials Database"}, "ground_state": {"method": "r²SCAN+rVV10", "program": "dft", "energy_above_hull_meV_per_atom": 62, "magnetic_order": "none"}, "notes_on_the_results": {"notes": ["The Born charges, as means over directions and each element's atoms, are 2.83 for Ba, 4.87 for Sn and −4.19 for Te. A line's dipole needn't follow from the mean Born charges, since their principal values run from 1.96 to 4.56 for Ba, from 2.99 to 5.80 for Sn and from −5.23 to −2.45 for Te."]}, "run_times": {"this_property": ["r²SCAN+rVV10 finite-difference Γ-point phonons with their ground state, 2 runs (6 atoms): 22 s (144 k-points) and 69 s (540 k-points) on 16 vCPUs (Intel Xeon).", "r²SCAN DFPT permittivity and Born charges with their ground state (6 atoms, 144 k-points, 576-point k-mesh for the density and further k-points of its own for the field's response): 67 s on 16 vCPUs (AMD EPYC).", "Together these used 42 vCPU-minutes."]}}